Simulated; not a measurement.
{"film": "amorphous In–Ga oxide (In:Ga = 1:5)", "defect": "an oxygen vacancy", "method": "Plane-wave PAW DFT in VASP 6.6.1, with the potentials In_d, Ga_d_GW, Zn, O and H, at 450 eV, in a periodic amorphous cell of about 72 metal atoms, made self-consistent at the one k-point (¼, ¼, ¼). Each run begins with a rough one in PBEsol, which in a charged cell gives a BRMIX warning, as it starts from neutral atoms. Every run is a single point at a structure that r²SCAN relaxed in our DFT code, in a cell that a learned potential had quenched. A defect's structure is a minimum from a search about one site. It needn't be the lowest there, nor its charge the stable one. The cell has one defect for about 100 O, and a uniform background cancels any charge. Its O are matched to the perfect film's by the least movement, which also names any vacant site, and a distance from the defect is from the nearest of that site and its H. r²SCAN and LAK are meta-GGAs, and HSE06 is a screened hybrid. A shift is a core electron's binding energy, as XPS sees it, less its element's mean in the perfect cell. An initial-state shift has no hole, and is that of the depth of r²SCAN's 1s level, for the metals too. A shift with the hole comes from the cost in total energy of taking an electron from one atom's O 1s, In 3d, Ga 2p or Zn 2p shell and out of the cell, while the valence electrons relax, without spin, and the atoms and the other core electrons are held. That cost less the 1s level's depth is set against its mean over eight O, or two atoms of that metal, drawn at random from the perfect cell, and the difference is added to the initial-state shift. A defect's cell is aligned with the perfect one on the levels of the half of the atoms that lie furthest from the defect. The atoms described are any hydroxyl's O, the nearest metal to any H on metal and, where electrons are trapped, the nearby metal or pair of metals whose spheres gain most s electrons in r²SCAN. Beside an H, those must also match the metals that hold the electrons in our DFT code. If that leaves no O or no metal, the most changed one is added, which is that within 4 Å whose 1s level the defect moves most, up or down. In, Ga and Zn count as bonded to O within 2.65, 2.35 and 2.5 Å, and to H within 2.45, 2.2 and 2.25, and H to O within 1.3.", "film's_making": "The film is modelled by 8 cubic, periodic and stoichiometric cells of 180 atoms, with no surface and no hydrogen of their own. A learned potential cooled each from a melt, at 10 K/ps from 1,900 to 700 K, at no pressure. r²SCAN relaxed the cells to zero pressure, though a cube keeps a shear stress of about 1 GPa, and aged them: it put a vacancy (neutral, and +2) or a proton at each O, or a hydride beside each metal atom, relaxed, undid that and relaxed again, and kept any form that was over 0.04 eV lower with no O–O or metal–metal bond. A wider search can still find lower ones. A sputtered or ALD film isn't made so, and its structure may differ.", "known_errors": "An initial-state shift can have the wrong sign beside a defect: in our first 450 or so defects, r²SCAN's hole added 0.4 to 1.0 eV at a hydroxyl, and took 0.3 to 1.0 eV from a metal with trapped electrons, 0.2 ± 0.1 from a hydride's metal and 0.1 ± 0.2 from an O beside a vacancy. Beside a charged defect that was alone, with no free carriers, the shifts would be roughly 0.2 eV higher for each positive charge and lower for each negative one, which can be 100% of them, and that isn't added. The few drawn atoms leave the zero of the shifts with a hole unsure by about 0.04 eV, or 8% of a shift of 0.5 eV. In five defects' cells, a cutoff of 600 eV or four k-points moved r²SCAN's shifts by at most 0.01 eV, or 2% of their mean size. Between gases, such shifts were within about 5% of those of PySCF with all electrons, though each metal had only two or three gases. No larger cell was tried, and no second code has repeated a film.", "lab_check": "Against hydroxyls' measured O 1s shifts in eight crystalline hydroxides and oxyhydroxides, r²SCAN's were 14% (0.16 eV) off on average, mostly too small, which passes our bar of 25%. LAK's and HSE06's were 12% off. In amorphous InGaZnO₄, ZnGa₂O₄ and ZnAl₂O₄, seven separations of O 1s from a metal's line, less the same in that metal's own oxide, were 92% (0.23 eV) off in r²SCAN, which misses that bar, though the sources themselves scatter by 0.1 to 0.3 eV. The shifts of metal–metal bonds in GaSe and InSe had the right sign and were 33% too small, but are too few for a test. No shift at a vacancy or a hydride was checked.", "series": "XPS shifts: oxygen vacancies in amorphous In–Ga oxide (In:Ga = 1:5)", "cell": {"name": "cell 1, site 81", "atoms_with_no_defect": "In12 Ga60 O108", "side_Å": 12.97, "film's_density_g/cm³": 5.5}, "charge": "0", "metals_about_the_vacant_site_in_the_perfect_film": "InGa3", "atoms_within_4_Å_of_the_defect_or_described_below,_by_their_numbers_in_this_cell,_xyz_in_Å": "the vacant site: 0.00 0.00 0.00; Ga 23: 0.39 0.63 1.05; In 6: 1.53 -1.42 -0.52; O 133: -1.31 1.39 1.28; Ga 60: 0.48 1.47 -1.81; O 177: 0.67 2.31 -0.12; O 161: -0.58 -2.63 -0.16; O 78: 1.95 0.38 -1.85; O 175: -0.81 0.43 -2.72; Ga 45: -2.27 -1.91 0.11; O 104: 0.75 0.19 2.87; O 118: -2.69 -0.84 -1.44; O 101: -2.44 -1.20 1.80; In 7: -1.44 3.16 0.22; O 166: 2.02 -2.63 1.14; Ga 69: -2.75 0.64 2.28; Ga 54: -0.40 -1.18 3.44; Ga 63: -2.65 0.96 -2.35; O 171: -1.89 2.65 -1.78; Ga 61: -0.59 -1.10 -3.74; O 90: 3.48 -0.43 1.88", "atoms": [{"line": "O 1s of atom 101", "is": "the most changed O within 4 Å", "neighbours_(and_how_many_O_each_metal_has)": "Ga at 1.84 Å (4 O), Ga at 1.93 Å (6 O), Ga at 1.93 Å (5 O)", "from_the_defect_Å": 3.26, "in_the_perfect_film": "Ga at 1.88 Å (4 O), Ga at 1.98 Å (6 O), Ga at 2.00 Å (5 O), Ga at 2.30 Å (5 O)", "moved_from_there_Å": 0.31, "initial-state_shift_in_r²SCAN_eV": 0.21, "of_which_the_change_from_the_perfect_film_eV": -0.45, "shift_with_the_hole_eV": {"r²SCAN": 0.17, "LAK": 0.17, "HSE06": 0.16}}, {"line": "Ga 2p of atom 23", "is": "a metal with a share of the trapped electrons", "neighbours": "O at 1.88, 1.91 and 2.07 Å; nearest metal In at 2.81 Å", "from_the_defect_Å": 1.28, "in_the_perfect_film": "O at 1.85, 1.85, 1.94, 2.06 and 2.07 Å; nearest metal Ga at 3.07 Å", "moved_from_there_Å": 0.84, "s_electrons_gained_in_r²SCAN": 0.16, "initial-state_shift_in_r²SCAN_eV": 0.1, "of_which_the_change_from_the_perfect_film_eV": -0.03, "shift_with_the_hole_eV": {"r²SCAN": -0.49, "LAK": -0.51, "HSE06": -0.5}}, {"line": "In 3d of atom 6", "is": "a metal with a share of the trapped electrons", "neighbours": "O at 2.11, 2.17, 2.28, 2.28 and 2.46 Å; nearest metal Ga at 2.81 Å", "from_the_defect_Å": 2.15, "in_the_perfect_film": "O at 2.08, 2.11, 2.18, 2.19, 2.33 and 2.35 Å; nearest metal Ga at 3.11 Å", "moved_from_there_Å": 0.22, "s_electrons_gained_in_r²SCAN": 0.08, "initial-state_shift_in_r²SCAN_eV": 0.07, "of_which_the_change_from_the_perfect_film_eV": -0.14, "shift_with_the_hole_eV": {"r²SCAN": -0.46, "LAK": -0.47, "HSE06": -0.52}}], "other_atoms_within_4_Å": {"columns": "the atom (and its neighbours), its distance from the defect in Å, its initial-state shift in r²SCAN, and the change in that from the perfect film, in eV", "rows": ["O 133 (InGa2) 2.30 -0.17 -0.10", "Ga 60 (4 O, was 5 O) 2.38 0.25 0.11", "O 177 (In2Ga2) 2.41 0.54 0.14", "O 161 (In2Ga2) 2.69 0.20 -0.11", "O 78 (InGa2) 2.72 0.01 -0.22", "O 175 (Ga3) 2.87 0.41 0.30", "Ga 45 (4 O) 2.97 0.42 -0.07", "O 104 (InGa2) 2.98 -0.03 0.00", "O 118 (Ga3) 3.16 0.17 -0.17", "In 7 (5 O) 3.48 0.46 0.04", "O 166 (In2Ga) 3.50 -0.59 -0.26", "Ga 69 (6 O) 3.63 -0.61 -0.21", "Ga 54 (4 O, was 5 O) 3.66 0.07 -0.05", "Ga 63 (5 O) 3.67 0.35 0.15", "O 171 (InGa2) 3.71 0.50 -0.13", "Ga 61 (4 O) 3.94 0.21 0.05", "O 90 (InGa2) 3.98 -0.25 -0.23"]}, "initial-state_shifts_in_r²SCAN_of_the_cell's_107_O": {"mean_change_from_the_perfect_film_of_the_11_within_4_Å_eV": -0.11, "greatest_eV": {"here": 0.78, "at_the_same_sites_in_the_perfect_film": 0.76}, "number_over_+0.8_eV": {"here": 0, "at_the_same_sites_in_the_perfect_film": 0}}, "mean_seconds_for_one_hole_on_16_vCPUs,_with_the_last_two_starting_from_r²SCAN's_orbitals": {"the start in PBEsol": 310, "r²SCAN": 527, "LAK": 659, "HSE06": 3612}, "run_times": ["r²SCAN ground state, with core levels and field gradients, in VASP, 2 runs (179 to 180 atoms): 590 to 888 s each on 16 vCPUs (Intel Xeon).", "single points with a core hole in r²SCAN, then LAK, then HSE06, in VASP, 3 runs (179 atoms): 3,673 to 6,251 s each on 16 vCPUs (AMD EPYC).", "LAK ground state, with core levels and field gradients, in VASP (179 atoms): 873 s on 16 vCPUs (AMD EPYC).", "HSE06 ground state, with core levels and field gradients, in VASP (179 atoms): 2,944 s on 16 vCPUs (Intel Xeon)."]}